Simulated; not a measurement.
{"series": "Exchange of hydroxide, oxide or water for C₆H₅NO₂, to give Ti(IV) with 1 × picolinate, at a net charge of q", "what_changes": "the net charge q, by protons", "about": "These values are gathered from the members' own records, and the series may have further members that aren't given here. A pair of members is compared in the methods that have both. The methods disagree on it if two put it in opposite orders, each by more than any stated margin, and it's otherwise too close to tell if one is within that margin. Signs are counted likewise. A percentage is null where the mean size is within the margin. Agreement between methods doesn't show that they're right.", "quantities": [{"quantity": "log₁₀ K of exchange, with 12 outer waters", "methods_and_checks": ["Single points in def2-TZVPD and SMD water, with any CCSD(T) in a local approximation (DLPNO) and near its basis limit, on B3LYP-D4's structures and vibrations of the lowest forms that a learned potential proposed, at 25 °C. Any CCSD(T) has ωB97M-V's outer waters. All methods share their arrangements, which scatter by about 6 kJ/mol a solute, so small differences between members may be chance. We found too few measured constants of this sort to check it. As a rough guide, this is the check of our binding constants. Against 553 binding constants that were measured, or follow from measured constants, ωB97M-V's values with 12 outer waters were 2.5 powers of ten off on average (50% of their mean size), with a mean error of +1.8.", {"for": ["q = 0", "q = −2"], "about": "The local approximation can err more for a metal's oxo ions than for other species. On seven such reactions it was within 0.04 eV of canonical CCSD(T) for four, and off by 1.0, 2.2 and 2.3 powers of ten for the rest, the last being for HMnO₄'s pKa with no outer waters, which it puts at −2.0 against the canonical −4.3 (about 50% off)."}], "members": [{"member": "q = +2", "note": "[TiO(H₂O)₅]²⁺ + C₆H₅NO₂ ⇌ [TiO(C₆H₅NO₂)(H₂O)₄]²⁺ + H₂O.", "ωB97M-V": 2.0, "PBE0-D3(BJ)": 1.5, "r²SCAN-D4": 2.4}, {"member": "q = 0", "note": "[Ti(OH)₄(H₂O)₂] + C₆H₅NO₂ ⇌ [Ti(C₆H₄NO₂)(OH)₃(H₂O)] + 2 H₂O.", "ωB97M-V": 10.6, "PBE0-D3(BJ)": 11.0, "r²SCAN-D4": 9.0, "CCSD(T)": 12.0}, {"member": "q = −2", "note": "[TiO(OH)₄]²⁻ + C₆H₅NO₂ ⇌ [TiO(C₆H₄NO₂)(OH)₃]²⁻ + H₂O.", "ωB97M-V": 6.4, "PBE0-D3(BJ)": 6.0, "r²SCAN-D4": 5.0, "CCSD(T)": 7.3}], "agreement": {"margin": 0.5, "all methods": {"on_each_member's_sign": {"agree": 3, "disagree": 0}, "on_each_pair's_order": {"agree": 3, "disagree": 0}}, "PBE0-D3(BJ) against ωB97M-V": {"on_each_member's_sign": {"agree": 3, "disagree": 0}, "on_each_pair's_order": {"agree": 3, "disagree": 0}, "mean_difference": -0.167, "mean_absolute_difference_as_percent_of_the_mean_size": 6.8, "mean_absolute_difference_in_changes_between_members_as_percent_of_their_mean_size": 10.5}, "r²SCAN-D4 against ωB97M-V": {"on_each_member's_sign": {"agree": 3, "disagree": 0}, "on_each_pair's_order": {"agree": 3, "disagree": 0}, "mean_difference": -0.867, "mean_absolute_difference_as_percent_of_the_mean_size": 17.9, "mean_absolute_difference_in_changes_between_members_as_percent_of_their_mean_size": 23.3}, "CCSD(T) against ωB97M-V": {"on_each_member's_sign": {"agree": 2, "disagree": 0}, "on_each_pair's_order": {"agree": 1, "disagree": 0}, "mean_difference": 1.15, "mean_absolute_difference_as_percent_of_the_mean_size": 13.5, "mean_absolute_difference_in_changes_between_members_as_percent_of_their_mean_size": 11.9}}}, {"quantity": "log₁₀ K of exchange, with no outer waters", "methods_and_checks": ["Single points in def2-TZVPD and SMD water, with any CCSD(T) in a local approximation (DLPNO) and near its basis limit, on B3LYP-D4's structures and vibrations of the lowest forms that a learned potential proposed, at 25 °C. Each species' form was chosen by ωB97M-V, allowing for outer waters, and so needn't be its lowest without them, or in another method. We found too few measured constants of this sort to check it. As a rough guide, this is the check of our binding constants. Against 553 binding constants that were measured, or follow from measured constants, ωB97M-V's values with no outer waters were 9.3 powers of ten off on average (185% of their mean size), with a mean error of +9.3.", {"for": ["q = 0", "q = −2"], "about": "The local approximation can err more for a metal's oxo ions than for other species. On seven such reactions it was within 0.04 eV of canonical CCSD(T) for four, and off by 1.0, 2.2 and 2.3 powers of ten for the rest, the last being for HMnO₄'s pKa with no outer waters, which it puts at −2.0 against the canonical −4.3 (about 50% off)."}], "members": [{"member": "q = +2", "note": "[TiO(H₂O)₅]²⁺ + C₆H₅NO₂ ⇌ [TiO(C₆H₅NO₂)(H₂O)₄]²⁺ + H₂O.", "ωB97M-V": 3.9, "PBE0-D3(BJ)": 4.7, "r²SCAN-D4": 4.9, "LC-ωPBE-D3(BJ)": 4.1}, {"member": "q = 0", "note": "[Ti(OH)₄(H₂O)₂] + C₆H₅NO₂ ⇌ [Ti(C₆H₄NO₂)(OH)₃(H₂O)] + 2 H₂O.", "ωB97M-V": 10.4, "PBE0-D3(BJ)": 10.5, "r²SCAN-D4": 8.9, "LC-ωPBE-D3(BJ)": 11.2, "CCSD(T)": 11.8}, {"member": "q = −2", "note": "[TiO(OH)₄]²⁻ + C₆H₅NO₂ ⇌ [TiO(C₆H₄NO₂)(OH)₃]²⁻ + H₂O.", "ωB97M-V": 8.9, "PBE0-D3(BJ)": 8.0, "r²SCAN-D4": 8.1, "LC-ωPBE-D3(BJ)": 8.7, "CCSD(T)": 9.8}], "agreement": {"margin": 0.5, "all methods": {"on_each_member's_sign": {"agree": 3, "disagree": 0}, "on_each_pair's_order": {"agree": 3, "disagree": 0}}, "PBE0-D3(BJ) against ωB97M-V": {"on_each_member's_sign": {"agree": 3, "disagree": 0}, "on_each_pair's_order": {"agree": 3, "disagree": 0}, "mean_difference": 0.0, "mean_absolute_difference_as_percent_of_the_mean_size": 7.8, "mean_absolute_difference_in_changes_between_members_as_percent_of_their_mean_size": 26.2}, "r²SCAN-D4 against ωB97M-V": {"on_each_member's_sign": {"agree": 3, "disagree": 0}, "on_each_pair's_order": {"agree": 3, "disagree": 0}, "mean_difference": -0.433, "mean_absolute_difference_as_percent_of_the_mean_size": 14.2, "mean_absolute_difference_in_changes_between_members_as_percent_of_their_mean_size": 38.5}, "LC-ωPBE-D3(BJ) against ωB97M-V": {"on_each_member's_sign": {"agree": 3, "disagree": 0}, "on_each_pair's_order": {"agree": 3, "disagree": 0}, "mean_difference": 0.267, "mean_absolute_difference_as_percent_of_the_mean_size": 5.2, "mean_absolute_difference_in_changes_between_members_as_percent_of_their_mean_size": 15.4}, "CCSD(T) against ωB97M-V": {"on_each_member's_sign": {"agree": 2, "disagree": 0}, "on_each_pair's_order": {"agree": 1, "disagree": 0}, "mean_difference": 1.15, "mean_absolute_difference_as_percent_of_the_mean_size": 11.9, "mean_absolute_difference_in_changes_between_members_as_percent_of_their_mean_size": 33.3}}}, {"quantity": "the product's shortest bond from the centre to that ligand, in Å", "methods_and_checks": ["B3LYP-D4 in C-PCM water, with no outer waters. Each species' form was chosen by ωB97M-V, allowing for outer waters, and so needn't be its lowest without them, or in another method."], "members": [{"member": "q = +2", "note": "In [TiO(C₆H₅NO₂)(H₂O)₄]²⁺.", "B3LYP-D4": 1.992}, {"member": "q = 0", "note": "In [Ti(C₆H₄NO₂)(OH)₃(H₂O)].", "B3LYP-D4": 2.047}, {"member": "q = −2", "note": "In [TiO(C₆H₄NO₂)(OH)₃]²⁻.", "B3LYP-D4": 2.364}]}]}